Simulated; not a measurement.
{"formula": "Y4GeTe3", "space_group": "I4/mmm", "property": "electric field gradients and quadrupole couplings", "method": {"name": "r²SCAN+rVV10", "program": "dft", "known_error": "In our tests on 74 crystals, 83 quadrupole couplings of various elements lay typically 10% from the measured ones, and within 25% four times in five, though small ones can be far off."}, "notes": ["The gradients are for atoms at rest. Vzz is the tensor's principal value of largest size. A coupling is the size of eQVzz/h, for the isotope's tabulated quadrupole moment Q (Stone, IAEA, INDC(NDS)-0833, 2021). A site's number counts its element's sites in the structure's order.", "Spin–orbit coupling is left out, which can move the gradients at and beside Te. In our tests it moved some heavy elements' by next to nothing, and Bi's in Bi₂Se₃ by over half."], "caution": "Some of these results are doubtful; see the notes after them.", "structure": {"cell": {"a": 6.068, "c": 12.243}, "sites": [["Y", "4c", 0, 0.5, 0], ["Y", "4e", 0, 0, 0.2308], ["Ge", "2a", 0, 0, 0], ["Te", "2b", 0, 0, 0.5], ["Te", "4d", 0, 0.5, 0.25]], "relaxed_in": "r²SCAN+rVV10", "starting_structure": "a calculated one from the Alexandria database"}, "values": {"sites": {"Y1": {"Vzz_1e21_V_per_m2": -5.32, "asymmetry": 0.2}, "Y2": {"Vzz_1e21_V_per_m2": -2.23, "asymmetry": 0.0}, "Ge": {"Vzz_1e21_V_per_m2": -5.55, "asymmetry": 0.0, "Vzz_axis": "along c (towards a neighbouring Y)", "isotope": "73Ge", "quadrupole_coupling_size_MHz": 26.3, "highest_NQR_line_MHz": 4.39}, "Te1": {"Vzz_1e21_V_per_m2": 9.6, "asymmetry": 0.0}, "Te2": {"Vzz_1e21_V_per_m2": -0.72, "asymmetry": 0.0}}}, "ground_state": {"method": "r²SCAN+rVV10", "program": "dft", "energy_above_hull_meV_per_atom": 35, "magnetic_order": "none"}, "notes_on_the_results": {"notes": ["By Löwdin's projections, Ge's p orbital along the axis of Vzz holds 1.18 electrons, and the two across it 1.13 each on average. These counts move charge from anions to cations, so they compare only between sites with like neighbours, and to about 0.03 electron. In our tests an imbalance of under 0.2 electron followed the gradient poorly.", "At Y1, Y2, Te1 and Te2, a coarser mesh of k-points may change the gradient by up to a quarter, or by 0.04 × 10²¹ V/m² where it is small.", "The remaining notes are on the crystal's structure and ground state.", "Another structure of this formula, one from Alexandria in space group Cmmm, lies 32 meV per atom below the crystal."]}, "run_times": {"this_property": ["r²SCAN+rVV10 single point with electric field gradients, 2 runs (8 atoms): 16 s (864 k-points) and 28 s (2,025 k-points) on 16 vCPUs (Intel Xeon).", "r²SCAN+rVV10 single point (8 atoms, 392 k-points): 52 s on 4 vCPUs (Intel Xeon).", "Together these used 15 vCPU-minutes."]}}